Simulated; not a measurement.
{"formula": "Sc2MgSn2", "space_group": "P4/mbm", "property": "Bader charges", "method": {"name": "r²SCAN, with Bader's analysis of the density", "program": "our DFT code", "known_error": "In our tests on over 100 crystals, our DFT code's and VASP's mean charges of an element differed by 0.01 e in the median, and by about 0.3 e at most, in perchlorates, where our DFT code's match a calculation with all the electrons."}, "notes": ["A Bader charge is not an oxidation state: in a salt it's usually smaller, and in an alloy it also counts how the atoms share the space.", "Our own script averages the atoms' charges, and gives any maximum of the density on a bond between two like atoms of a non-metal or metalloid to those atoms.", "Electrons between the atoms, as in an electride, count as an atom's unless the density has a maximum there.", "The values leave out spin–orbit coupling."], "structure": {"cell": {"a": 7.443, "c": 4.205}, "sites": [["Sc", "4g", 0.1728, 0.6728, 0], ["Mg", "2b", 0, 0, 0.5], ["Sn", "4h", 0.3666, 0.8666, 0.5]], "relaxed_in": "r²SCAN", "starting_structure": "a calculated one from the Alexandria database"}, "values": {"mean_charges_e": {"Sc": 1.41, "Mg": 1.28, "Sn": -2.06}, "mean_basin_volumes_Å3": {"Sc": 13.9, "Mg": 10.2, "Sn": 39.3}}, "ground_state": {"method": "r²SCAN", "program": "our DFT code", "energy_above_hull_meV_per_atom": 49, "magnetic_order": "none"}, "run_times": {"this_property": ["Our DFT code, r²SCAN single point with Bader charges (10 atoms, 384 k-points): 27 s on 4 vCPUs (AMD EPYC)."]}}